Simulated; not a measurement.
{"material": "amorphous Hf₄₉Ti₂₃Zr₁₆Sc₁₂ oxide", "nominal_atomic_percent": {"Hf": 16.67, "O": 65.99, "Sc": 4.08, "Ti": 7.82, "Zr": 5.44}, "how_its_cells_were_made": "The learned potential PET-MAD-S 1.6 cooled 6 melts of about 102 atoms (starting temperature 4300 to 4500 K) at 95 to 290 K/ps, with its pressure corrected to DFT's, to 45% of their starting temperature, and then to 300 K in a few ps. VASP, in r²SCAN+rVV10 without spin, then relaxed each glass's atoms and volume at 0 K. Springs kept the hot anions from pairing. So fast a quench leaves more disorder than a real glass has, and the composition may really crystallise or unmix.", "cell": "Number 4 of 6. One cell's values scatter about the glass's.", "atoms_in_the_cell": {"Hf": 17, "O": 66, "Sc": 4, "Ti": 8, "Zr": 5}, "structure": {"method": "A learned potential's quench, last relaxed in r²SCAN+rVV10 by our DFT code.", "cubic_cell_side_angstrom": 10.67, "positions_angstrom": {"Hf": [[1.46, 5.13, 0.88], [6.8, 2.54, 7.43], [7.38, 6.41, 2.31], [0.08, 6.99, 4.59], [2.39, 0.72, 4.85], [8.4, 1.73, 4.67], [7.1, 9.2, 0.47], [0.99, 3.47, 7.08], [7.36, 9.64, 6.67], [9.59, 3.03, 1.66], [1.45, 1.79, 9.97], [4.59, 7.06, 0.53], [4.73, 0.06, 9.49], [4.84, 9.43, 3.63], [9.46, 0.57, 9.24], [1.5, 9.18, 8.02], [5.92, 4.22, 10.49]], "O": [[2.76, 7.69, 7.71], [7.22, 0.99, 6.3], [1.78, 5.88, 4.84], [8.68, 1.19, 2.48], [10.49, 4.12, 0.05], [8.9, 9.57, 10.24], [10.45, 1.0, 4.88], [6.89, 9.91, 2.37], [1.84, 8.61, 0.28], [3.32, 10.08, 8.22], [8.95, 3.42, 3.59], [4.51, 5.51, 4.53], [0.48, 4.08, 2.46], [6.54, 2.19, 3.85], [7.0, 4.24, 8.63], [1.43, 7.49, 3.03], [0.15, 8.02, 9.07], [5.52, 5.4, 1.39], [10.64, 4.93, 8.06], [8.59, 6.0, 9.14], [4.05, 3.2, 3.45], [2.68, 10.05, 3.3], [5.03, 8.96, 10.54], [9.15, 6.18, 3.49], [4.74, 0.52, 2.48], [2.75, 5.25, 2.47], [8.22, 3.32, 6.04], [5.11, 6.94, 7.0], [6.22, 7.49, 3.43], [7.95, 3.8, 0.6], [5.28, 2.67, 0.91], [3.84, 7.97, 4.83], [8.12, 2.04, 8.89], [4.16, 10.57, 5.29], [3.14, 0.8, 0.03], [10.54, 2.4, 8.47], [0.75, 10.66, 9.26], [2.92, 6.09, 10.42], [1.43, 10.33, 6.28], [2.27, 3.2, 0.53], [5.9, 9.72, 8.01], [8.4, 10.18, 4.79], [10.22, 1.58, 0.29], [6.9, 4.87, 3.66], [2.68, 4.6, 7.27], [5.14, 1.72, 8.28], [0.3, 3.76, 5.27], [6.05, 8.83, 5.42], [9.35, 10.31, 7.35], [8.67, 8.18, 1.74], [0.24, 8.13, 6.44], [2.52, 2.55, 5.7], [9.61, 5.95, 5.9], [8.04, 7.86, 7.4], [5.26, 3.37, 6.21], [0.17, 9.65, 1.74], [6.51, 0.42, 10.63], [10.35, 8.92, 4.17], [4.36, 4.0, 9.07], [6.71, 7.27, 0.59], [2.35, 2.22, 8.24], [3.85, 7.99, 2.26], [0.08, 6.66, 0.78], [1.95, 1.88, 3.14], [5.37, 6.19, 9.47], [7.06, 5.75, 5.96]], "Sc": [[6.81, 6.28, 8.02], [4.3, 8.92, 6.78], [3.58, 6.01, 8.39], [6.54, 1.28, 1.88]], "Ti": [[5.49, 3.69, 4.34], [10.28, 10.04, 5.7], [8.51, 4.83, 4.84], [3.1, 6.62, 3.73], [3.86, 3.08, 7.6], [5.72, 6.76, 5.2], [10.57, 8.32, 0.26], [1.92, 8.95, 2.06]], "Zr": [[9.14, 3.99, 9.26], [1.84, 3.82, 3.98], [9.07, 9.81, 2.83], [3.51, 1.99, 1.75], [9.82, 6.83, 7.77]]}}, "density": {"method": "The volume that VASP's r²SCAN+rVV10 gave after the learned potential's quench.", "known_error": "It was 4% from the measured density (root mean square) in 45 oxide glasses and dense films.", "g_per_cm3": 6.98}, "thermal_conductivity": {"method": "Calculated by the harmonic theory of Allen and Feldman, in r²SCAN+rVV10 without spin, by our plane-wave PAW DFT code. That relaxed the cell's atoms again at its volume, to 0.003 eV/Å, and found its force constants by perturbation theory, at 500 eV and Γ. They were interpolated to 4×4×4 wavevectors, with the long-ranged forces of the Born charges. A mode's diffusivity sums its couplings to the others by the heat flux, and we gave that sum's delta function a Gaussian's standard deviation of 1.2 meV, which is four spacings of the lower half of the modes. The modes have Bose–Einstein statistics, and the structure is frozen at every temperature. Anharmonicity, the long free paths of sound waves, any electrons' heat and a film's interfaces are left out.", "known_error": "It usually reads low, and it failed its check on films. For about 55 bulk oxide glasses at room temperature, it gave a median 0.8 of the measured value, and 0.65 to 1.1 for eight in ten. About a quarter of those were measured as diffusivities, which we multiplied by our own heat capacities. For 19 oxide and nitride films the median was 0.8 too, but that range was 0.5 to 1.6, and it predicted the changes between one laboratory's films no better than assuming none. In–Zn and In–Ga–Zn oxides read 0.45 to 0.75, and no oxide of Hf or Zr could be checked. Other temperatures are nearly unchecked, and the cold values can be much lower still, as Si₃N₄'s was at 100 K.", "at_300_k_w_per_m_k": 0.913, "along_x_y_and_z_at_300_k_w_per_m_k": [0.949, 0.901, 0.887], "by_temperature_w_per_m_k": {"100 K": 0.416, "150 K": 0.601, "200 K": 0.74, "250 K": 0.841, "300 K": 0.913, "400 K": 1.0, "500 K": 1.05, "600 K": 1.08}}, "dielectric_response": {"method": "Perturbation theory in r²SCAN+rVV10 by our DFT code, on a shifted 2×2×2 mesh, with the ions' part from the harmonic modes at Γ. One soft mode can dominate that part in a cell.", "known_error": "These weren't themselves checked against measurements. In 356 oxide cells both constants were a median 2% above those of a method in VASP, whose static constant erred by about 25% against measured oxides. That one was 1.6 to 1.8 times too high for five of nine films with much La or Zr, and only 0.4 to 0.6 of the four highest measured constants, those of Nb₂O₅, SrTa₂O₆, LaLuO₃ and a bismuth borate.", "electronic_dielectric_constant": 4.66, "static_dielectric_constant": 23.3, "mean_born_charges_e": {"Hf": 5.15, "O": -2.53, "Sc": 3.76, "Ti": 4.81, "Zr": 5.17}}, "notes_on_the_results": {"remarks": ["1 of the 6 melts showed Bragg peaks at first, and ended amorphous only when cooled again, faster."]}, "run_times": ["r²SCAN+rVV10 relaxation, perturbation theory with a field and Allen–Feldman sums in our DFT code (100 atoms): 824 s on 16 vCPUs (AMD EPYC)."]}